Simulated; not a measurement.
{"formula": "Ta5Ga2Al", "space_group": "I4/mcm", "property": "Bader charges", "method": {"name": "r²SCAN, with Bader's analysis of the density", "program": "our DFT code", "known_error": "In our tests on over 100 crystals, our DFT code's and VASP's mean charges of an element differed by 0.01 e in the median, and by about 0.3 e at most, in perchlorates, where our DFT code's match a calculation with all the electrons."}, "notes": ["Sites are numbered by element in the order of the structure's list, and are given only where an element's atoms differ by 0.05 e or more.", "A Bader charge is not an oxidation state: in a salt it's usually smaller, and in an alloy it also counts how the atoms share the space.", "Our own script averages the atoms' charges, and gives any maximum of the density on a bond between two like atoms of a non-metal or metalloid to those atoms.", "Electrons between the atoms, as in an electride, count as an atom's unless the density has a maximum there.", "The values leave out spin–orbit coupling."], "caution": "Some of these results are doubtful; see the notes after them.", "structure": {"cell": {"a": 10.228, "c": 5.101}, "sites": [["Ta", "4b", 0, 0.5, 0.25], ["Ta", "16k", 0.0766, 0.2215, 0], ["Ga", "8h", 0.1647, 0.6647, 0], ["Al", "4a", 0, 0, 0.25]], "relaxed_in": "r²SCAN", "starting_structure": "a calculated one, made by putting other elements into a structure from the Materials Project or the Crystallography Open Database and relaxing it with the learned potential PET-OMat"}, "values": {"mean_charges_e": {"Ta": 0.44, "Ga": -0.98, "Al": null}, "charges_of_unlike_sites_e": {"Ta1": 0.5, "Ta2": 0.42}, "mean_basin_volumes_Å3": {"Ta": 17.2, "Ga": 17.1, "Al": 12.1}, "electrons_outside_the_atoms_per_formula_unit": null}, "ground_state": {"method": "r²SCAN", "program": "our DFT code", "energy_above_hull_meV_per_atom": 32, "magnetic_order": "none"}, "notes_on_the_results": {"notes": ["The density has maxima away from the nuclei, whose 0.30 electrons per formula unit belong to no atom.", "Some are so faint that a small change of the density could remove them. Al has +0.07 e with them and about −0.22 without, so its charge is not settled."]}, "run_times": {"this_property": ["Our DFT code, r²SCAN single point with Bader charges (16 atoms, 320 k-points): 92 s on 4 vCPUs (AMD EPYC)."]}}